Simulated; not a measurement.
{"material": "amorphous Sb₂₉Ge₉Te₆₂", "family": "selector and phase-change alloys", "design": {"base": "Te", "second": "Sb", "second_percent": 29, "third": "Ge", "third_percent": 9, "fourth": null, "fourth_percent": 0}, "nominal_atomic_percent": {"Ge": 9.0, "Sb": 29.0, "Te": 62.0}, "method": "One cell of this glass, which learned potentials quenched from the melt and DFT then relaxed. One cell's values scatter about the glass's. The melts were cooled under a load, which was chosen to bring six trial glasses near their measured densities. So fast a quench leaves more disorder than a real glass has, and the composition may really crystallise or unmix. VASP then calculated the cells in r²SCAN+rVV10 at one k-point, without spin. A cell counts as relaxed if no force is over 0.15 eV/Å. A learned potential proposes how the ions follow a strain or a field, and directions in which it slides are pinned. That can leave one cell's modulus a fifth too high. The moduli are Voigt's averages, an upper bound. Neighbours are counted within 0.4 Å of the sum of their covalent radii but not across four-membered rings, and their means are over the atoms. The mean bond length averages each kind of bond's median. The formation energy is from the elements' crystals and molecules, whose runs had their own cutoff and k-meshes, with no correction. The electrons' responses are plain r²SCAN's. The spectrum is of independent electrons on a finer mesh, with the empty bands raised by HSE06's shift. Tauc's line is fitted where α is 100,000 to 400,000 per cm. The index is at 1550 nm, from that spectrum alone. The index leaves out the defects' absorption, below the Tauc gap or under 0.25 eV in r²SCAN. A nearly gapless cell's index can be a fifth from the others'.", "check_against_measurements": {"summary": "Against measurements on chalcogenide films and glasses, this method's mean error, and its root-mean-square error in a change, were: density 3% low and 4% (32 cases, and 1 with no value); Young's modulus 14% low and 20% (32 cases); index 7% high and 11% (18 cases); dielectric constant κ 4% high and 24% (8 cases, and 2 with no value); Tauc gap 22% low and 29% (27 cases). Over amorphous materials of all sorts, they were 1% high and 2% for 50 bond lengths, and 1% high and 13% for 53 coordination numbers. Between like materials the Tauc gap did no better than predicting no change. There were too few cases to judge dielectric constant κ. No formation energy or thermal conductivity was compared.", "properties": {"density": {"bar": "met", "least_change_taken_as_resolved": "10%"}, "Young's modulus": {"bar": "missed, with an error in a change of 20%, against a bar of 13% and 44% for predicting no change", "least_change_taken_as_resolved": "22%"}, "refractive index": {"bar": "missed, with an error in a change of 11%, against a bar of 3.5% and 22% for predicting no change", "least_change_taken_as_resolved": "13%"}, "mean bond length": {"bar": "missed, with an error in a change of 2.7% among films, against a bar of 2% and 22% for predicting no change", "least_change_taken_as_resolved": "4%"}, "mean coordination number": {"bar": "missed, with an error in a change of 13% (15% among films), against a bar of 10% and 69% for predicting no change", "least_change_taken_as_resolved": "17%"}}, "failed": {"Tauc gap, between like materials": "an error in a change of 29%, against a bar of 9% and 24% for predicting no change"}}, "atoms_in_the_cell": {"Ge": 9, "Sb": 28, "Te": 60}, "density_g_per_cm3": 5.671, "youngs_modulus_gpa": 18.533, "mean_coordination": 2.577, "mean_bond_length_angstrom": 2.819, "formation_energy_ev_per_atom": 0.019, "bulk_modulus_gpa": 16.082, "shear_modulus_gpa": 7.085, "failures": [], "structure_from_the_learned_potential": {"cubic_cell_side_angstrom": 14.831, "positions_angstrom": {"Ge": [[12.639, 9.599, 1.498], [14.778, 7.161, 3.929], [10.431, 5.013, 14.499], [1.493, 0.576, 2.7], [6.356, 11.452, 5.626], [3.151, 6.677, 4.48], [1.749, 8.911, 4.216], [4.282, 4.38, 14.822], [6.595, 7.569, 4.567]], "Sb": [[2.987, 4.0, 8.082], [12.938, 9.534, 11.812], [3.833, 9.374, 7.351], [1.407, 4.736, 12.058], [13.23, 10.357, 5.686], [4.251, 0.459, 14.709], [9.889, 2.913, 9.12], [0.858, 7.056, 14.507], [10.557, 2.06, 2.072], [11.217, 13.916, 5.349], [8.96, 10.832, 9.011], [5.513, 14.753, 4.044], [6.563, 2.929, 12.268], [8.344, 8.605, 0.331], [0.195, 13.617, 11.471], [2.804, 12.109, 2.361], [4.511, 12.595, 10.341], [12.0, 2.089, 12.615], [5.708, 3.64, 5.131], [2.197, 9.636, 11.806], [12.378, 13.133, 13.928], [14.17, 6.473, 9.15], [10.179, 5.953, 3.442], [12.196, 12.829, 9.047], [0.053, 2.748, 10.365], [9.228, 6.925, 8.36], [7.634, 6.436, 12.146], [5.084, 8.277, 0.7]], "Te": [[7.149, 0.745, 10.483], [12.58, 14.771, 2.695], [7.308, 1.96, 3.323], [11.437, 3.377, 4.384], [6.441, 1.984, 7.318], [4.432, 6.131, 6.794], [5.243, 13.19, 7.289], [0.131, 10.561, 10.033], [13.34, 5.183, 11.601], [1.219, 4.882, 4.248], [2.733, 11.975, 7.56], [1.253, 0.155, 9.167], [1.133, 13.891, 0.65], [5.376, 13.227, 1.593], [14.344, 2.011, 3.566], [10.676, 11.228, 4.788], [3.621, 2.026, 2.18], [10.069, 7.62, 10.984], [7.026, 5.538, 9.505], [0.165, 4.279, 7.543], [9.67, 3.888, 12.266], [12.142, 1.246, 9.569], [13.702, 13.442, 6.598], [12.486, 3.515, 0.448], [12.585, 7.478, 5.359], [11.363, 5.043, 7.964], [10.247, 0.165, 13.614], [8.174, 5.505, 5.437], [8.506, 11.453, 0.29], [2.649, 12.494, 12.612], [4.544, 6.659, 13.285], [10.904, 7.628, 14.366], [2.171, 13.729, 4.558], [1.129, 8.67, 6.917], [4.499, 9.362, 10.148], [11.634, 9.941, 8.502], [6.745, 13.29, 12.074], [3.725, 2.834, 12.594], [2.374, 8.972, 1.111], [5.509, 10.563, 13.566], [9.107, 2.039, 6.526], [3.112, 2.209, 5.918], [3.994, 0.592, 9.848], [13.61, 6.901, 1.613], [11.055, 11.626, 11.967], [7.64, 9.294, 12.011], [0.138, 1.294, 12.965], [5.122, 5.977, 2.801], [9.576, 13.475, 8.136], [8.684, 8.646, 3.177], [14.254, 10.371, 14.212], [4.634, 10.249, 4.095], [7.888, 13.177, 4.489], [8.515, 4.674, 1.385], [7.514, 9.497, 6.935], [1.65, 4.534, 0.629], [14.421, 10.908, 3.126], [6.899, 1.562, 14.668], [10.986, 12.156, 1.404], [2.028, 6.757, 10.161]]}}, "structure_relaxed_by_dft": {"cubic_cell_side_angstrom": 15.083, "positions_angstrom": {"Ge": [[12.602, 10.305, 1.807], [15.047, 7.394, 4.062], [10.597, 5.01, 14.828], [1.703, 0.482, 2.724], [6.563, 11.587, 5.789], [3.227, 6.917, 4.603], [1.668, 9.306, 4.032], [3.819, 4.305, 0.093], [6.702, 7.584, 4.675]], "Sb": [[3.131, 3.834, 8.049], [13.018, 9.659, 12.545], [4.119, 9.41, 7.498], [1.209, 5.151, 12.26], [13.496, 10.657, 5.991], [4.515, 0.521, 14.845], [10.049, 2.951, 9.214], [0.43, 7.059, 14.98], [11.048, 1.875, 2.035], [11.148, 13.957, 5.422], [9.151, 11.002, 9.19], [5.961, 14.828, 4.063], [6.257, 3.202, 12.336], [8.244, 8.061, 0.679], [15.015, 14.221, 11.549], [3.307, 12.324, 2.108], [4.367, 12.876, 10.8], [12.43, 2.246, 12.586], [5.849, 3.526, 5.036], [3.062, 8.9, 12.09], [12.458, 13.507, 14.213], [14.864, 7.498, 9.223], [10.481, 5.753, 3.736], [12.313, 13.233, 9.163], [14.876, 3.453, 10.379], [9.667, 6.931, 8.167], [8.075, 6.454, 11.943], [4.88, 8.377, 0.865]], "Te": [[7.002, 0.903, 10.765], [12.982, 14.886, 2.71], [7.69, 1.824, 3.346], [11.802, 3.266, 4.402], [6.631, 1.945, 7.271], [4.593, 6.0, 6.79], [5.509, 13.389, 7.409], [0.003, 10.053, 10.618], [13.594, 5.864, 11.544], [1.257, 5.16, 4.489], [3.096, 12.029, 7.796], [1.117, 0.37, 9.285], [1.497, 14.085, 0.589], [5.853, 13.585, 1.453], [14.833, 1.84, 3.698], [10.981, 11.195, 4.823], [3.749, 2.059, 2.104], [10.061, 8.092, 10.815], [7.559, 5.402, 9.347], [0.353, 4.474, 7.745], [9.622, 4.102, 12.597], [12.334, 1.23, 9.694], [13.72, 13.804, 6.696], [12.727, 3.601, 0.38], [13.021, 7.707, 5.744], [11.725, 4.98, 8.104], [10.525, 0.461, 13.692], [8.276, 5.438, 5.535], [8.766, 10.705, 14.923], [2.12, 12.736, 12.561], [4.4, 6.736, 13.645], [10.796, 7.592, 14.553], [2.661, 13.777, 4.4], [1.349, 8.917, 7.093], [5.183, 9.124, 10.257], [11.812, 10.233, 8.704], [6.518, 13.913, 12.523], [3.47, 2.827, 12.827], [2.112, 9.044, 1.245], [4.822, 10.87, 13.828], [9.341, 2.036, 6.642], [3.27, 2.143, 5.853], [3.883, 0.484, 9.894], [13.539, 7.265, 1.926], [11.291, 11.908, 12.145], [7.233, 10.071, 12.665], [14.94, 1.208, 13.475], [5.202, 6.113, 2.75], [9.661, 13.649, 8.112], [8.759, 8.741, 3.311], [14.35, 10.797, 14.742], [4.811, 10.381, 4.293], [8.184, 13.019, 4.34], [8.82, 4.665, 1.638], [7.665, 9.619, 7.138], [1.207, 4.497, 0.705], [14.689, 11.245, 3.381], [6.908, 2.156, 14.853], [11.025, 12.778, 1.413], [2.394, 6.702, 10.168]]}}, "run_times": ["melt and quench on a learned NEP in LAMMPS, and an anneal on PET-MAD-S 1.6, 6 runs (97 to 103 atoms): 766 to 856 s each on 4 vCPUs (Intel Xeon).", "r²SCAN+rVV10 relaxation in VASP, 6 runs (97 to 103 atoms): 1,300 to 5,044 s each on 16 vCPUs (AMD EPYC).", "r²SCAN response to a field in VASP, with no result, 3 runs: 67 to 131 s each on 16 vCPUs (AMD EPYC, Intel Xeon).", "r²SCAN+rVV10 elastic constants in VASP, 6 runs (97 to 103 atoms): 851 to 2,196 s each on 16 vCPUs (AMD EPYC, Intel Xeon).", "HSE06 levels in VASP, 4 runs (97 to 103 atoms): 182 to 224 s each on 16 vCPUs (AMD EPYC, Intel Xeon).", "r²SCAN optical spectrum in VASP, 4 runs (97 to 103 atoms): 500 to 657 s each on 16 vCPUs (AMD EPYC, Intel Xeon).", "r²SCAN response to a field in VASP (97 atoms): 1,538 s on 16 vCPUs (Intel Xeon).", "r²SCAN+rVV10 force constants in VASP (97 atoms): 806 s on 16 vCPUs (AMD EPYC)."]}